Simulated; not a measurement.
{"material": "amorphous Zr₀.₆Si₀.₄O₁.₂₂N₀.₅₂ on GaN", "family": "amorphous insulators on GaN and silicon carbide", "design": {"channel": "GaN", "host": "Zr", "guest": "Si", "share": 0.4, "nitrogen": 0.3}, "what": "one periodic stack of amorphous Zr₀.₆Si₀.₄O₁.₂₂N₀.₅₂ and GaN(0001), with two interfaces", "formula": "Ga120Zr25H18N144O57Si17", "method": "Quenched from the melt with the learned potential PET-MAD, and partly relaxed in r²SCAN with the channel's inner planes held. The barriers use this stack's line-up, HSE06 edges for the channel, and dielectric-dependent PBE0 edges for the vibrating glass. The channel is two mirrored halves, whose backs are capped with hydrogen and face each other across a gap.", "check_against_measurements": {"summary": "Barriers for holes were compared with 18 photoemission values from three groups, mostly of simple oxides on GaN. A change of insulator within one group's values was 0.63 eV off, against 1.03 eV for predicting no change, but among the metal oxides alone it was hardly better than predicting no change. Barriers for electrons failed the same check (1.6 eV off, no better than no change), and oxynitrides, the interface's own dipole and the other properties are unchecked.", "properties": {"barrier for holes": {"bar": "missed, with an error in a change of 0.63 eV, where 0.5 was allowed and predicting no change gives 1.03", "least_change_taken_as_resolved": "0.65 eV"}}, "failed": {"barrier for electrons": "an error in a change of 1.63 eV, against a bar of 0.50 and 1.60 for predicting no change"}}, "known_limit": "Against 12 measured cases on GaN and SiC, ten of this method's conduction edges were within about 0.8 eV, as often high as low. MgO's was about 3 eV too low, and that of an oxide of Al and Ti 1.5 eV too high. So a change in the barrier for electrons between insulators was no better than predicting none.", "caveats": ["By our own rule, a cell is partly crystallised if its cations' strongest Bragg peak is over half a perfect crystal's. Glassy ones have 0.15 to 0.4 of it, and some lie between.", "The hybrid's gaps of these glasses can miss those of real films by about 2 eV either way. Silica's is 9.9 eV against a measured 8.9 (Afanas'ev and Stesmans, 2000), and MgO's barriers on GaN are 2.3 eV for holes and 0.1 for electrons, against a measured 1.2 and 2.8 (Supardan and colleagues, 2019)."], "against_photoemission": "This very pair wasn't compared. In the check's ZrO₂ on GaN, the insulator's conduction edge over the channel's valence edge is 0.32 eV below one group's measured value, and the barrier for holes is 0.75 eV above one group's measured value. Nitrogen moves the valence edge, and this design may miss by another amount.", "quench_ps": 13.8, "partly_crystallised": false, "strongest_bragg_peak_of_the_cations": 0.291, "barriers_ev": {"electrons": 1.064, "holes": 0.727}, "r2scan_gap_at_one_k_point_ev": 2.009, "largest_force_left_ev_angstrom": 0.104, "structure_from_learned_potential": {"lattice_angstrom": [[9.567, 5.524, 0.0], [-9.567, 5.524, 0.0], [0.0, 0.0, 45.499]], "sites_fractional": [["Ga", 0.9996, 0.4969, 0.617], ["Ga", 0.1657, 0.8335, 0.6169], ["Ga", 0.9953, 0.9911, 0.6159], ["Ga", 0.1773, 0.3315, 0.6182], ["Ga", 0.3353, 0.6605, 0.6186], ["Ga", 0.3341, 0.1817, 0.6182], ["Ga", 0.4995, 0.4923, 0.6179], ["Ga", 0.6607, 0.827, 0.6168], ["Ga", 0.49, 0.9883, 0.615], ["Ga", 0.6658, 0.3297, 0.6159], ["Ga", 0.8314, 0.663, 0.6165], ["Ga", 0.8386, 0.1671, 0.6133], ["N", 0.1688, 0.6658, 0.6046], ["N", 0.331, 0.0073, 0.6037], ["N", 0.1578, 0.1576, 0.6028], ["N", 0.3368, 0.4988, 0.6025], ["N", 0.4959, 0.8267, 0.6016], ["N", 0.5047, 0.3329, 0.6014], ["N", 0.6666, 0.6638, 0.603], ["N", 0.8311, 0.9947, 0.6026], ["N", 0.6639, 0.1596, 0.604], ["N", 0.8332, 0.4975, 0.603], ["N", 0.997, 0.8273, 0.6022], ["N", 0.006, 0.3343, 0.6018], ["Ga", 0.1678, 0.6665, 0.5605], ["Ga", 0.3326, 0.0019, 0.5601], ["Ga", 0.1656, 0.166, 0.5598], ["Ga", 0.3339, 0.5001, 0.56], ["Ga", 0.4992, 0.8316, 0.5593], ["Ga", 0.5001, 0.3336, 0.5592], ["Ga", 0.6663, 0.6659, 0.56], ["Ga", 0.833, 0.9986, 0.5594], ["Ga", 0.6659, 0.1657, 0.5596], ["Ga", 0.8336, 0.5, 0.5597], ["Ga", 0.9996, 0.8324, 0.5593], ["Ga", 0.0022, 0.3344, 0.5595], ["N", 0.0, 0.5, 0.5455], ["N", 0.1667, 0.8333, 0.5455], ["N", 0.0, 0.0, 0.5455], ["N", 0.1667, 0.3333, 0.5455], ["N", 0.3333, 0.6667, 0.5455], ["N", 0.3333, 0.1667, 0.5455], ["N", 0.5, 0.5, 0.5455], ["N", 0.6667, 0.8333, 0.5455], ["N", 0.5, 0.0, 0.5455], ["N", 0.6667, 0.3333, 0.5455], ["N", 0.8333, 0.6667, 0.5455], ["N", 0.8333, 0.1667, 0.5455], ["Ga", 0.0, 0.5, 0.5025], ["Ga", 0.1667, 0.8333, 0.5025], ["Ga", 0.0, 0.0, 0.5025], ["Ga", 0.1667, 0.3333, 0.5025], ["Ga", 0.3333, 0.6667, 0.5025], ["Ga", 0.3333, 0.1667, 0.5025], ["Ga", 0.5, 0.5, 0.5025], ["Ga", 0.6667, 0.8333, 0.5025], ["Ga", 0.5, 0.0, 0.5025], ["Ga", 0.6667, 0.3333, 0.5025], ["Ga", 0.8333, 0.6667, 0.5025], ["Ga", 0.8333, 0.1667, 0.5025], ["N", 0.1667, 0.6667, 0.4884], ["N", 0.3333, 1.0, 0.4884], ["N", 0.1667, 0.1667, 0.4884], ["N", 0.3333, 0.5, 0.4884], ["N", 0.5, 0.8333, 0.4884], ["N", 0.5, 0.3333, 0.4884], ["N", 0.6667, 0.6667, 0.4884], ["N", 0.8333, 1.0, 0.4884], ["N", 0.6667, 0.1667, 0.4884], ["N", 0.8333, 0.5, 0.4884], ["N", 0.0, 0.8333, 0.4884], ["N", 1.0, 0.3333, 0.4884], ["Ga", 0.1667, 0.6667, 0.4454], ["Ga", 0.3333, 1.0, 0.4454], ["Ga", 0.1667, 0.1667, 0.4454], ["Ga", 0.3333, 0.5, 0.4454], ["Ga", 0.5, 0.8333, 0.4454], ["Ga", 0.5, 0.3333, 0.4454], ["Ga", 0.6667, 0.6667, 0.4454], ["Ga", 0.8333, 1.0, 0.4454], ["Ga", 0.6667, 0.1667, 0.4454], ["Ga", 0.8333, 0.5, 0.4454], ["Ga", 0.0, 0.8333, 0.4454], ["Ga", 1.0, 0.3333, 0.4454], ["N", 0.0, 0.5, 0.4313], ["N", 0.1667, 0.8333, 0.4313], ["N", 0.0, 0.0, 0.4313], ["N", 0.1667, 0.3333, 0.4313], ["N", 0.3333, 0.6667, 0.4313], ["N", 0.3333, 0.1667, 0.4313], ["N", 0.5, 0.5, 0.4313], ["N", 0.6667, 0.8333, 0.4313], ["N", 0.5, 0.0, 0.4313], ["N", 0.6667, 0.3333, 0.4313], ["N", 0.8333, 0.6667, 0.4313], ["N", 0.8333, 0.1667, 0.4313], ["Ga", 0.0, 0.5, 0.3883], ["Ga", 0.1667, 0.8333, 0.3883], ["Ga", 0.0, 0.0, 0.3883], ["Ga", 0.1667, 0.3333, 0.3883], ["Ga", 0.3333, 0.6667, 0.3883], ["Ga", 0.3333, 0.1667, 0.3883], ["Ga", 0.5, 0.5, 0.3883], ["Ga", 0.6667, 0.8333, 0.3883], ["Ga", 0.5, 0.0, 0.3883], ["Ga", 0.6667, 0.3333, 0.3883], ["Ga", 0.8333, 0.6667, 0.3883], ["Ga", 0.8333, 0.1667, 0.3883], ["N", 0.1667, 0.6667, 0.3743], ["N", 0.3333, 1.0, 0.3743], ["N", 0.1667, 0.1667, 0.3743], ["N", 0.3333, 0.5, 0.3743], ["N", 0.5, 0.8333, 0.3743], ["N", 0.5, 0.3333, 0.3743], ["N", 0.6667, 0.6667, 0.3743], ["N", 0.8333, 1.0, 0.3743], ["N", 0.6667, 0.1667, 0.3743], ["N", 0.8333, 0.5, 0.3743], ["N", 0.0, 0.8333, 0.3743], ["N", 1.0, 0.3333, 0.3743], ["H", 0.3333, 1.0, 0.3518], ["H", 0.1667, 0.1667, 0.3518], ["H", 0.3333, 0.5, 0.3518], ["H", 0.5, 0.8333, 0.3518], ["H", 0.6667, 0.6667, 0.3518], ["H", 0.6667, 0.1667, 0.3518], ["H", 0.8333, 0.5, 0.3518], ["H", 0.0, 0.8333, 0.3518], ["H", 1.0, 0.3333, 0.3518], ["Ga", 0.0056, 0.5041, 0.9974], ["Ga", 0.1727, 0.8394, 0.9973], ["Ga", 0.0096, 0.0072, 0.9986], ["Ga", 0.1681, 0.3367, 0.0007], ["Ga", 0.3413, 0.6719, 0.0019], ["Ga", 0.342, 0.1703, 0.0], ["Ga", 0.5174, 0.5046, 0.0019], ["Ga", 0.6753, 0.8414, 0.0002], ["Ga", 0.5078, 0.0064, 0.9991], ["Ga", 0.6801, 0.3397, 0.0007], ["Ga", 0.848, 0.6767, 0.0013], ["Ga", 0.8403, 0.1715, 0.9974], ["N", 0.1733, 0.6719, 0.013], ["N", 0.339, 0.0025, 0.0133], ["N", 0.1765, 0.1738, 0.0139], ["N", 0.3436, 0.5027, 0.0124], ["N", 0.5068, 0.8384, 0.0144], ["N", 0.5086, 0.3355, 0.0141], ["N", 0.6769, 0.6758, 0.0147], ["N", 0.842, 0.0061, 0.0134], ["N", 0.6749, 0.1715, 0.0141], ["N", 0.8449, 0.5075, 0.015], ["N", 0.0117, 0.8426, 0.0148], ["N", 0.0031, 0.3375, 0.0141], ["Ga", 0.1662, 0.6673, 0.0563], ["Ga", 0.3336, 0.9994, 0.0564], ["Ga", 0.1675, 0.1669, 0.0568], ["Ga", 0.3343, 0.4998, 0.0569], ["Ga", 0.5013, 0.8346, 0.0572], ["Ga", 0.501, 0.3329, 0.0573], ["Ga", 0.6688, 0.6689, 0.0575], ["Ga", 0.8351, 0.0016, 0.0564], ["Ga", 0.6682, 0.1672, 0.0567], ["Ga", 0.8354, 0.501, 0.0572], ["Ga", 0.0021, 0.835, 0.057], ["Ga", 0.9991, 0.3337, 0.0566], ["N", 0.0, 0.5, 0.0711], ["N", 0.1667, 0.8333, 0.0711], ["N", 0.0, 0.0, 0.0711], ["N", 0.1667, 0.3333, 0.0711], ["N", 0.3333, 0.6667, 0.0711], ["N", 0.3333, 0.1667, 0.0711], ["N", 0.5, 0.5, 0.0711], ["N", 0.6667, 0.8333, 0.0711], ["N", 0.5, 0.0, 0.0711], ["N", 0.6667, 0.3333, 0.0711], ["N", 0.8333, 0.6667, 0.0711], ["N", 0.8333, 0.1667, 0.0711], ["Ga", 0.0, 0.5, 0.1142], ["Ga", 0.1667, 0.8333, 0.1142], ["Ga", 0.0, 0.0, 0.1142], ["Ga", 0.1667, 0.3333, 0.1142], ["Ga", 0.3333, 0.6667, 0.1142], ["Ga", 0.3333, 0.1667, 0.1142], ["Ga", 0.5, 0.5, 0.1142], ["Ga", 0.6667, 0.8333, 0.1142], ["Ga", 0.5, 0.0, 0.1142], ["Ga", 0.6667, 0.3333, 0.1142], ["Ga", 0.8333, 0.6667, 0.1142], ["Ga", 0.8333, 0.1667, 0.1142], ["N", 0.1667, 0.6667, 0.1282], ["N", 0.3333, 1.0, 0.1282], ["N", 0.1667, 0.1667, 0.1282], ["N", 0.3333, 0.5, 0.1282], ["N", 0.5, 0.8333, 0.1282], ["N", 0.5, 0.3333, 0.1282], ["N", 0.6667, 0.6667, 0.1282], ["N", 0.8333, 1.0, 0.1282], ["N", 0.6667, 0.1667, 0.1282], ["N", 0.8333, 0.5, 0.1282], ["N", 0.0, 0.8333, 0.1282], ["N", 1.0, 0.3333, 0.1282], ["Ga", 0.1667, 0.6667, 0.1712], ["Ga", 0.3333, 1.0, 0.1712], ["Ga", 0.1667, 0.1667, 0.1712], ["Ga", 0.3333, 0.5, 0.1712], ["Ga", 0.5, 0.8333, 0.1712], ["Ga", 0.5, 0.3333, 0.1712], ["Ga", 0.6667, 0.6667, 0.1712], ["Ga", 0.8333, 1.0, 0.1712], ["Ga", 0.6667, 0.1667, 0.1712], ["Ga", 0.8333, 0.5, 0.1712], ["Ga", 0.0, 0.8333, 0.1712], ["Ga", 1.0, 0.3333, 0.1712], ["N", 0.0, 0.5, 0.1853], ["N", 0.1667, 0.8333, 0.1853], ["N", 0.0, 0.0, 0.1853], ["N", 0.1667, 0.3333, 0.1853], ["N", 0.3333, 0.6667, 0.1853], ["N", 0.3333, 0.1667, 0.1853], ["N", 0.5, 0.5, 0.1853], ["N", 0.6667, 0.8333, 0.1853], ["N", 0.5, 0.0, 0.1853], ["N", 0.6667, 0.3333, 0.1853], ["N", 0.8333, 0.6667, 0.1853], ["N", 0.8333, 0.1667, 0.1853], ["Ga", 0.0, 0.5, 0.2283], ["Ga", 0.1667, 0.8333, 0.2283], ["Ga", 0.0, 0.0, 0.2283], ["Ga", 0.1667, 0.3333, 0.2283], ["Ga", 0.3333, 0.6667, 0.2283], ["Ga", 0.3333, 0.1667, 0.2283], ["Ga", 0.5, 0.5, 0.2283], ["Ga", 0.6667, 0.8333, 0.2283], ["Ga", 0.5, 0.0, 0.2283], ["Ga", 0.6667, 0.3333, 0.2283], ["Ga", 0.8333, 0.6667, 0.2283], ["Ga", 0.8333, 0.1667, 0.2283], ["N", 0.1667, 0.6667, 0.2424], ["N", 0.3333, 1.0, 0.2424], ["N", 0.1667, 0.1667, 0.2424], ["N", 0.3333, 0.5, 0.2424], ["N", 0.5, 0.8333, 0.2424], ["N", 0.5, 0.3333, 0.2424], ["N", 0.6667, 0.6667, 0.2424], ["N", 0.8333, 1.0, 0.2424], ["N", 0.6667, 0.1667, 0.2424], ["N", 0.8333, 0.5, 0.2424], ["N", 0.0, 0.8333, 0.2424], ["N", 1.0, 0.3333, 0.2424], ["H", 0.3333, 1.0, 0.2648], ["H", 0.1667, 0.1667, 0.2648], ["H", 0.3333, 0.5, 0.2648], ["H", 0.5, 0.8333, 0.2648], ["H", 0.6667, 0.6667, 0.2648], ["H", 0.6667, 0.1667, 0.2648], ["H", 0.8333, 0.5, 0.2648], ["H", 0.0, 0.8333, 0.2648], ["H", 1.0, 0.3333, 0.2648], ["Zr", 0.3967, 0.5757, 0.7533], ["N", 0.6467, 0.0394, 0.6947], ["O", 0.0168, 0.7667, 0.8605], ["O", 0.1922, 0.2498, 0.7133], ["Zr", 0.6766, 0.4988, 0.6856], ["O", 0.46, 0.1354, 0.8316], ["O", 0.045, 0.1494, 0.7965], ["O", 0.3492, 0.1733, 0.9581], ["O", 0.0526, 0.3288, 0.7583], ["O", 0.7059, 0.3872, 0.9617], ["Zr", 0.7137, 0.3531, 0.8887], ["Si", 0.9952, 0.8211, 0.6721], ["N", 0.8257, 0.4895, 0.8533], ["N", 0.5013, 0.6928, 0.896], ["Zr", 0.3969, 0.0468, 0.93], ["N", 0.0343, 0.0032, 0.9576], ["Si", 0.3039, 0.9267, 0.6747], ["O", 0.2199, 0.0135, 0.734], ["Zr", 0.3546, 0.2409, 0.7402], ["N", 0.5249, 0.0182, 0.9579], ["O", 0.3303, 0.3107, 0.6459], ["O", 0.8562, 0.711, 0.8142], ["O", 0.7381, 0.6803, 0.8669], ["Si", 0.9956, 0.3384, 0.6686], ["O", 0.9662, 0.4575, 0.6571], ["Si", 0.7264, 0.5313, 0.9482], ["O", 0.4991, 0.1393, 0.7344], ["O", 0.8494, 0.4997, 0.7671], ["N", 0.1099, 0.6654, 0.8204], ["O", 0.1055, 0.2662, 0.9027], ["Zr", 0.9643, 0.946, 0.8065], ["O", 0.3728, 0.095, 0.6772], ["Si", 0.164, 0.8196, 0.839], ["O", 0.9677, 0.8681, 0.7648], ["Zr", 0.7152, 0.573, 0.7782], ["Zr", 0.6942, 0.2965, 0.7535], ["O", 0.3388, 0.1113, 0.7807], ["O", 0.9844, 0.3012, 0.7034], ["N", 0.5741, 0.7822, 0.8432], ["Zr", 0.1928, 0.3662, 0.8], ["N", 0.1466, 0.8434, 0.6583], ["N", 0.3165, 0.2797, 0.8235], ["N", 0.8853, 0.9649, 0.8497], ["Si", 0.0019, 0.8404, 0.9458], ["O", 0.4733, 0.3689, 0.7042], ["O", 0.556, 0.5349, 0.6582], ["Zr", 0.3381, 0.6844, 0.8215], ["N", 0.8608, 0.6877, 0.9596], ["O", 0.7196, 0.3591, 0.7104], ["N", 0.7534, 0.9027, 0.7213], ["Zr", 0.5759, 0.1773, 0.6892], ["O", 0.4201, 0.5471, 0.8069], ["Si", 0.8458, 0.6482, 0.8481], ["O", 0.3482, 0.6683, 0.9593], ["N", 0.644, 0.0399, 0.8437], ["Zr", 0.5093, 0.8949, 0.8802], ["O", 0.6503, 0.8536, 0.9584], ["Zr", 0.8705, 0.1798, 0.7864], ["Zr", 0.3553, 0.4467, 0.6806], ["Si", 0.0738, 0.8688, 0.7401], ["O", 0.2146, 0.0836, 0.9017], ["O", 0.6561, 0.9879, 0.9098], ["O", 0.7419, 0.6344, 0.7211], ["O", 0.1306, 0.3085, 0.9605], ["Zr", 0.193, 0.6782, 0.9364], ["O", 0.3501, 0.8608, 0.9089], ["Zr", 0.3641, 0.9438, 0.7532], ["O", 0.6479, 0.3288, 0.6567], ["O", 0.7757, 0.9674, 0.8003], ["N", 0.1677, 0.9753, 0.8291], ["N", 0.3147, 0.374, 0.763], ["Si", 0.6746, 0.0013, 0.7304], ["O", 0.6232, 0.6846, 0.7626], ["Si", 0.7253, 0.9425, 0.8358], ["O", 0.5376, 0.1718, 0.8998], ["Zr", 0.0062, 0.4657, 0.849], ["O", 0.1631, 0.5423, 0.9019], ["O", 0.8857, 0.3398, 0.892], ["O", 0.9685, 0.9492, 0.6594], ["Zr", 0.4932, 0.6373, 0.9385], ["O", 0.1415, 0.7752, 0.7551], ["Si", 0.5847, 0.6673, 0.867], ["O", 0.4202, 0.9141, 0.6531], ["Si", 0.118, 0.3377, 0.7254], ["O", 0.3132, 0.8345, 0.8512], ["O", 0.7132, 0.5006, 0.913], ["Si", 0.3216, 0.1295, 0.8161], ["N", 0.0302, 0.5044, 0.9558], ["O", 0.4423, 0.9356, 0.7962], ["O", 0.965, 0.8403, 0.9107], ["Si", 0.666, 0.7271, 0.7269], ["N", 0.158, 0.8364, 0.9537], ["Zr", 0.9817, 0.3264, 0.9326], ["O", 0.88, 0.184, 0.6544], ["O", 0.3621, 0.6355, 0.6589], ["Si", 0.5546, 0.0735, 0.8169], ["Si", 0.4579, 0.441, 0.8254], ["O", 0.3313, 0.863, 0.7049], ["O", 0.5161, 0.8886, 0.7425], ["Zr", 0.8115, 0.995, 0.6784], ["Zr", 0.1883, 0.1868, 0.9374], ["O", 0.6121, 0.4809, 0.8151], ["O", 0.5845, 0.5404, 0.9605], ["N", 0.2196, 0.4976, 0.844], ["N", 0.2581, 0.6051, 0.7796], ["N", 0.9818, 0.3748, 0.8092], ["Zr", 0.0594, 0.5704, 0.7808], ["N", 0.7707, 0.1518, 0.7483], ["O", 0.3627, 0.439, 0.9245], ["N", 0.8225, 0.1557, 0.9551], ["O", 0.2408, 0.4976, 0.7178], ["N", 0.5035, 0.6472, 0.711], ["Zr", 0.2681, 0.4504, 0.8872], ["Zr", 0.4863, 0.8016, 0.6861], ["O", 0.1487, 0.3683, 0.6581], ["O", 0.8567, 0.6738, 0.66], ["O", 0.4743, 0.4964, 0.8603], ["O", 0.5739, 0.3864, 0.7607], ["Zr", 0.0405, 0.9637, 0.8773], ["Si", 0.6688, 0.0092, 0.9454], ["O", 0.6741, 0.1961, 0.7958], ["O", 0.0012, 0.8203, 0.7078], ["N", 0.6562, 0.8485, 0.6576]]}, "structure_after_r2scan": {"lattice_angstrom": [[9.567, 5.524, 0.0], [-9.567, 5.524, 0.0], [0.0, 0.0, 45.499]], "sites_fractional": [["Ga", 0.9974, 0.495, 0.6172], ["Ga", 0.1629, 0.8316, 0.6165], ["Ga", 0.9931, 0.9887, 0.6161], ["Ga", 0.1758, 0.3295, 0.6187], ["Ga", 0.3337, 0.6601, 0.6181], ["Ga", 0.332, 0.1808, 0.6184], ["Ga", 0.4972, 0.4907, 0.6179], ["Ga", 0.6602, 0.8272, 0.6172], ["Ga", 0.4886, 0.9882, 0.6151], ["Ga", 0.6634, 0.3277, 0.6163], ["Ga", 0.8285, 0.6603, 0.6167], ["Ga", 0.8372, 0.1654, 0.6136], ["N", 0.1667, 0.6641, 0.6044], ["N", 0.3289, 0.0057, 0.6036], ["N", 0.1556, 0.1556, 0.6028], ["N", 0.3347, 0.4978, 0.6024], ["N", 0.4948, 0.8267, 0.6017], ["N", 0.503, 0.3315, 0.6013], ["N", 0.6649, 0.663, 0.6031], ["N", 0.8303, 0.994, 0.6025], ["N", 0.6629, 0.1586, 0.604], ["N", 0.831, 0.4954, 0.6032], ["N", 0.9941, 0.8252, 0.6021], ["N", 0.0046, 0.333, 0.602], ["Ga", 0.1673, 0.666, 0.5605], ["Ga", 0.3324, 0.0019, 0.5602], ["Ga", 0.1652, 0.1657, 0.5599], ["Ga", 0.3336, 0.4998, 0.56], ["Ga", 0.4992, 0.8316, 0.5594], ["Ga", 0.5001, 0.3335, 0.5593], ["Ga", 0.6662, 0.666, 0.5601], ["Ga", 0.833, 0.9985, 0.5595], ["Ga", 0.6658, 0.1658, 0.5598], ["Ga", 0.8333, 0.4998, 0.5599], ["Ga", 0.999, 0.8323, 0.5594], ["Ga", 0.0022, 0.3343, 0.5597], ["N", 0.0, 0.5, 0.5455], ["N", 0.1667, 0.8333, 0.5455], ["N", 0.0, 0.0, 0.5455], ["N", 0.1667, 0.3333, 0.5455], ["N", 0.3333, 0.6667, 0.5455], ["N", 0.3333, 0.1667, 0.5455], ["N", 0.5, 0.5, 0.5455], ["N", 0.6667, 0.8333, 0.5455], ["N", 0.5, 0.0, 0.5455], ["N", 0.6667, 0.3333, 0.5455], ["N", 0.8333, 0.6667, 0.5455], ["N", 0.8333, 0.1667, 0.5455], ["Ga", 0.0, 0.5, 0.5025], ["Ga", 0.1667, 0.8333, 0.5025], ["Ga", 0.0, 0.0, 0.5025], ["Ga", 0.1667, 0.3333, 0.5025], ["Ga", 0.3333, 0.6667, 0.5025], ["Ga", 0.3333, 0.1667, 0.5025], ["Ga", 0.5, 0.5, 0.5025], ["Ga", 0.6667, 0.8333, 0.5025], ["Ga", 0.5, 0.0, 0.5025], ["Ga", 0.6667, 0.3333, 0.5025], ["Ga", 0.8333, 0.6667, 0.5025], ["Ga", 0.8333, 0.1667, 0.5025], ["N", 0.1667, 0.6667, 0.4884], ["N", 0.3333, 1.0, 0.4884], ["N", 0.1667, 0.1667, 0.4884], ["N", 0.3333, 0.5, 0.4884], ["N", 0.5, 0.8333, 0.4884], ["N", 0.5, 0.3333, 0.4884], ["N", 0.6667, 0.6667, 0.4884], ["N", 0.8333, 1.0, 0.4884], ["N", 0.6667, 0.1667, 0.4884], ["N", 0.8333, 0.5, 0.4884], ["N", 0.0, 0.8333, 0.4884], ["N", 1.0, 0.3333, 0.4884], ["Ga", 0.1667, 0.6667, 0.4454], ["Ga", 0.3333, 1.0, 0.4454], ["Ga", 0.1667, 0.1667, 0.4454], ["Ga", 0.3333, 0.5, 0.4454], ["Ga", 0.5, 0.8333, 0.4454], ["Ga", 0.5, 0.3333, 0.4454], ["Ga", 0.6667, 0.6667, 0.4454], ["Ga", 0.8333, 1.0, 0.4454], ["Ga", 0.6667, 0.1667, 0.4454], ["Ga", 0.8333, 0.5, 0.4454], ["Ga", 0.0, 0.8333, 0.4454], ["Ga", 1.0, 0.3333, 0.4454], ["N", 0.0, 0.5, 0.4313], ["N", 0.1667, 0.8333, 0.4313], ["N", 0.0, 0.0, 0.4313], ["N", 0.1667, 0.3333, 0.4313], ["N", 0.3333, 0.6667, 0.4313], ["N", 0.3333, 0.1667, 0.4313], ["N", 0.5, 0.5, 0.4313], ["N", 0.6667, 0.8333, 0.4313], ["N", 0.5, 0.0, 0.4313], ["N", 0.6667, 0.3333, 0.4313], ["N", 0.8333, 0.6667, 0.4313], ["N", 0.8333, 0.1667, 0.4313], ["Ga", 0.0, 0.5, 0.3883], ["Ga", 0.1667, 0.8333, 0.3883], ["Ga", 0.0, 0.0, 0.3883], ["Ga", 0.1667, 0.3333, 0.3883], ["Ga", 0.3333, 0.6667, 0.3883], ["Ga", 0.3333, 0.1667, 0.3883], ["Ga", 0.5, 0.5, 0.3883], ["Ga", 0.6667, 0.8333, 0.3883], ["Ga", 0.5, 0.0, 0.3883], ["Ga", 0.6667, 0.3333, 0.3883], ["Ga", 0.8333, 0.6667, 0.3883], ["Ga", 0.8333, 0.1667, 0.3883], ["N", 0.1667, 0.6667, 0.3743], ["N", 0.3333, 1.0, 0.3743], ["N", 0.1667, 0.1667, 0.3743], ["N", 0.3333, 0.5, 0.3743], ["N", 0.5, 0.8333, 0.3743], ["N", 0.5, 0.3333, 0.3743], ["N", 0.6667, 0.6667, 0.3743], ["N", 0.8333, 1.0, 0.3743], ["N", 0.6667, 0.1667, 0.3743], ["N", 0.8333, 0.5, 0.3743], ["N", 0.0, 0.8333, 0.3743], ["N", 1.0, 0.3333, 0.3743], ["H", 0.3333, 1.0, 0.3518], ["H", 0.1667, 0.1667, 0.3518], ["H", 0.3333, 0.5, 0.3518], ["H", 0.5, 0.8333, 0.3518], ["H", 0.6667, 0.6667, 0.3518], ["H", 0.6667, 0.1667, 0.3518], ["H", 0.8333, 0.5, 0.3518], ["H", 0.0, 0.8333, 0.3518], ["H", 1.0, 0.3333, 0.3518], ["Ga", 0.0001, 0.5029, 0.9975], ["Ga", 0.1663, 0.8383, 0.9973], ["Ga", 0.0035, 0.0055, 0.9982], ["Ga", 0.1618, 0.3347, 0.0007], ["Ga", 0.3358, 0.6719, 0.0019], ["Ga", 0.3361, 0.1699, 0.9999], ["Ga", 0.5115, 0.504, 0.0021], ["Ga", 0.6697, 0.8403, 0.0001], ["Ga", 0.5023, 0.006, 0.9994], ["Ga", 0.6746, 0.3394, 0.0009], ["Ga", 0.842, 0.6758, 0.0014], ["Ga", 0.8335, 0.1696, 0.9976], ["N", 0.1684, 0.6714, 0.0131], ["N", 0.3336, 0.0023, 0.0132], ["N", 0.1707, 0.1721, 0.0139], ["N", 0.338, 0.502, 0.0123], ["N", 0.5021, 0.8378, 0.0145], ["N", 0.5032, 0.3349, 0.0141], ["N", 0.6717, 0.6751, 0.0148], ["N", 0.8367, 0.0048, 0.0133], ["N", 0.6696, 0.1712, 0.0142], ["N", 0.8398, 0.5071, 0.015], ["N", 0.0064, 0.8417, 0.0147], ["N", 0.9974, 0.3361, 0.0141], ["Ga", 0.1655, 0.6673, 0.0564], ["Ga", 0.3329, 0.9995, 0.0564], ["Ga", 0.1668, 0.1666, 0.0567], ["Ga", 0.3336, 0.4997, 0.0568], ["Ga", 0.5008, 0.8346, 0.0572], ["Ga", 0.5003, 0.3327, 0.0572], ["Ga", 0.6683, 0.6689, 0.0575], ["Ga", 0.8344, 0.0013, 0.0564], ["Ga", 0.6676, 0.1672, 0.0567], ["Ga", 0.835, 0.501, 0.0571], ["Ga", 0.0015, 0.8349, 0.0569], ["Ga", 0.9983, 0.3335, 0.0566], ["N", 0.0, 0.5, 0.0711], ["N", 0.1667, 0.8333, 0.0711], ["N", 0.0, 0.0, 0.0711], ["N", 0.1667, 0.3333, 0.0711], ["N", 0.3333, 0.6667, 0.0711], ["N", 0.3333, 0.1667, 0.0711], ["N", 0.5, 0.5, 0.0711], ["N", 0.6667, 0.8333, 0.0711], ["N", 0.5, 0.0, 0.0711], ["N", 0.6667, 0.3333, 0.0711], ["N", 0.8333, 0.6667, 0.0711], ["N", 0.8333, 0.1667, 0.0711], ["Ga", 0.0, 0.5, 0.1142], ["Ga", 0.1667, 0.8333, 0.1142], ["Ga", 0.0, 0.0, 0.1142], ["Ga", 0.1667, 0.3333, 0.1142], ["Ga", 0.3333, 0.6667, 0.1142], ["Ga", 0.3333, 0.1667, 0.1142], ["Ga", 0.5, 0.5, 0.1142], ["Ga", 0.6667, 0.8333, 0.1142], ["Ga", 0.5, 0.0, 0.1142], ["Ga", 0.6667, 0.3333, 0.1142], ["Ga", 0.8333, 0.6667, 0.1142], ["Ga", 0.8333, 0.1667, 0.1142], ["N", 0.1667, 0.6667, 0.1282], ["N", 0.3333, 1.0, 0.1282], ["N", 0.1667, 0.1667, 0.1282], ["N", 0.3333, 0.5, 0.1282], ["N", 0.5, 0.8333, 0.1282], ["N", 0.5, 0.3333, 0.1282], ["N", 0.6667, 0.6667, 0.1282], ["N", 0.8333, 1.0, 0.1282], ["N", 0.6667, 0.1667, 0.1282], ["N", 0.8333, 0.5, 0.1282], ["N", 0.0, 0.8333, 0.1282], ["N", 1.0, 0.3333, 0.1282], ["Ga", 0.1667, 0.6667, 0.1712], ["Ga", 0.3333, 1.0, 0.1712], ["Ga", 0.1667, 0.1667, 0.1712], ["Ga", 0.3333, 0.5, 0.1712], ["Ga", 0.5, 0.8333, 0.1712], ["Ga", 0.5, 0.3333, 0.1712], ["Ga", 0.6667, 0.6667, 0.1712], ["Ga", 0.8333, 1.0, 0.1712], ["Ga", 0.6667, 0.1667, 0.1712], ["Ga", 0.8333, 0.5, 0.1712], ["Ga", 0.0, 0.8333, 0.1712], ["Ga", 1.0, 0.3333, 0.1712], ["N", 0.0, 0.5, 0.1853], ["N", 0.1667, 0.8333, 0.1853], ["N", 0.0, 0.0, 0.1853], ["N", 0.1667, 0.3333, 0.1853], ["N", 0.3333, 0.6667, 0.1853], ["N", 0.3333, 0.1667, 0.1853], ["N", 0.5, 0.5, 0.1853], ["N", 0.6667, 0.8333, 0.1853], ["N", 0.5, 0.0, 0.1853], ["N", 0.6667, 0.3333, 0.1853], ["N", 0.8333, 0.6667, 0.1853], ["N", 0.8333, 0.1667, 0.1853], ["Ga", 0.0, 0.5, 0.2283], ["Ga", 0.1667, 0.8333, 0.2283], ["Ga", 0.0, 0.0, 0.2283], ["Ga", 0.1667, 0.3333, 0.2283], ["Ga", 0.3333, 0.6667, 0.2283], ["Ga", 0.3333, 0.1667, 0.2283], ["Ga", 0.5, 0.5, 0.2283], ["Ga", 0.6667, 0.8333, 0.2283], ["Ga", 0.5, 0.0, 0.2283], ["Ga", 0.6667, 0.3333, 0.2283], ["Ga", 0.8333, 0.6667, 0.2283], ["Ga", 0.8333, 0.1667, 0.2283], ["N", 0.1667, 0.6667, 0.2424], ["N", 0.3333, 1.0, 0.2424], ["N", 0.1667, 0.1667, 0.2424], ["N", 0.3333, 0.5, 0.2424], ["N", 0.5, 0.8333, 0.2424], ["N", 0.5, 0.3333, 0.2424], ["N", 0.6667, 0.6667, 0.2424], ["N", 0.8333, 1.0, 0.2424], ["N", 0.6667, 0.1667, 0.2424], ["N", 0.8333, 0.5, 0.2424], ["N", 0.0, 0.8333, 0.2424], ["N", 1.0, 0.3333, 0.2424], ["H", 0.3333, 1.0, 0.2648], ["H", 0.1667, 0.1667, 0.2648], ["H", 0.3333, 0.5, 0.2648], ["H", 0.5, 0.8333, 0.2648], ["H", 0.6667, 0.6667, 0.2648], ["H", 0.6667, 0.1667, 0.2648], ["H", 0.8333, 0.5, 0.2648], ["H", 0.0, 0.8333, 0.2648], ["H", 1.0, 0.3333, 0.2648], ["Zr", 0.3836, 0.5621, 0.7536], ["N", 0.643, 0.0371, 0.6954], ["O", 0.0008, 0.7557, 0.8601], ["O", 0.1427, 0.2016, 0.7205], ["Zr", 0.664, 0.4898, 0.6863], ["O", 0.442, 0.1237, 0.8321], ["O", 0.0294, 0.1407, 0.7958], ["O", 0.337, 0.1694, 0.958], ["O", 0.038, 0.3342, 0.7595], ["O", 0.6958, 0.3849, 0.9619], ["Zr", 0.7006, 0.3492, 0.8893], ["Si", 0.9884, 0.8132, 0.6717], ["N", 0.8119, 0.4819, 0.8537], ["N", 0.4872, 0.6873, 0.8964], ["Zr", 0.3871, 0.0426, 0.9307], ["N", 0.0237, 0.9991, 0.9571], ["Si", 0.2966, 0.922, 0.6746], ["O", 0.2094, 0.9977, 0.734], ["Zr", 0.3292, 0.2238, 0.7405], ["N", 0.5154, 0.0145, 0.9581], ["O", 0.3272, 0.3122, 0.6454], ["O", 0.8386, 0.7029, 0.8145], ["O", 0.7227, 0.6719, 0.8674], ["Si", 0.9903, 0.3345, 0.6692], ["O", 0.9624, 0.4542, 0.6572], ["Si", 0.7163, 0.5291, 0.9483], ["O", 0.4847, 0.1285, 0.7346], ["O", 0.8329, 0.4877, 0.768], ["N", 0.0961, 0.6545, 0.82], ["O", 0.0928, 0.2679, 0.9031], ["Zr", 0.9471, 0.9368, 0.8056], ["O", 0.3594, 0.0894, 0.6778], ["Si", 0.1474, 0.8086, 0.8385], ["O", 0.957, 0.8593, 0.7644], ["Zr", 0.698, 0.5595, 0.7797], ["Zr", 0.6769, 0.2861, 0.7544], ["O", 0.3209, 0.1019, 0.781], ["O", 0.974, 0.2957, 0.7038], ["N", 0.5593, 0.774, 0.8437], ["Zr", 0.1788, 0.3557, 0.801], ["N", 0.1404, 0.8356, 0.6579], ["N", 0.3005, 0.2693, 0.8246], ["N", 0.8714, 0.9585, 0.8497], ["Si", 0.9928, 0.8368, 0.9455], ["O", 0.452, 0.3642, 0.7047], ["O", 0.5529, 0.535, 0.6582], ["Zr", 0.3234, 0.6756, 0.8216], ["N", 0.8517, 0.6852, 0.9596], ["O", 0.7003, 0.3483, 0.711], ["N", 0.7428, 0.896, 0.7218], ["Zr", 0.5634, 0.1668, 0.6892], ["O", 0.4058, 0.5356, 0.8074], ["Si", 0.8293, 0.6395, 0.8483], ["O", 0.3371, 0.6664, 0.9595], ["N", 0.6284, 0.0305, 0.844], ["Zr", 0.4949, 0.8873, 0.8804], ["O", 0.6405, 0.8499, 0.9585], ["Zr", 0.8554, 0.1728, 0.7878], ["Zr", 0.3532, 0.4543, 0.6798], ["Si", 0.0613, 0.8553, 0.7399], ["O", 0.1968, 0.0843, 0.9005], ["O", 0.6441, 0.9824, 0.9098], ["O", 0.73, 0.6283, 0.7202], ["O", 0.1186, 0.3022, 0.9609], ["Zr", 0.1813, 0.6746, 0.9362], ["O", 0.3392, 0.858, 0.9092], ["Zr", 0.3512, 0.9324, 0.7536], ["O", 0.6382, 0.321, 0.6569], ["O", 0.7602, 0.9569, 0.8006], ["N", 0.1502, 0.9653, 0.8293], ["N", 0.298, 0.3618, 0.7638], ["Si", 0.6664, 0.9961, 0.7312], ["O", 0.6106, 0.6732, 0.7625], ["Si", 0.7103, 0.9336, 0.8363], ["O", 0.5238, 0.1678, 0.9003], ["Zr", 0.9936, 0.4598, 0.85], ["O", 0.1509, 0.5451, 0.9006], ["O", 0.8724, 0.3366, 0.8928], ["O", 0.9638, 0.9434, 0.6592], ["Zr", 0.4813, 0.6334, 0.9389], ["O", 0.1266, 0.7603, 0.7545], ["Si", 0.5694, 0.6597, 0.8674], ["O", 0.4234, 0.9229, 0.6538], ["Si", 0.099, 0.3191, 0.7273], ["O", 0.2961, 0.8252, 0.8513], ["O", 0.7007, 0.4982, 0.9132], ["Si", 0.305, 0.1199, 0.8166], ["N", 0.0218, 0.5011, 0.956], ["O", 0.4282, 0.9272, 0.7965], ["O", 0.9584, 0.8314, 0.9103], ["Si", 0.6544, 0.7201, 0.7271], ["N", 0.1491, 0.8337, 0.954], ["Zr", 0.9693, 0.3211, 0.9331], ["O", 0.8772, 0.1799, 0.6545], ["O", 0.3599, 0.6388, 0.6585], ["Si", 0.5385, 0.0643, 0.8176], ["Si", 0.4423, 0.4302, 0.8265], ["O", 0.3238, 0.8551, 0.7042], ["O", 0.5062, 0.8835, 0.7424], ["Zr", 0.8105, 0.9933, 0.6796], ["Zr", 0.1766, 0.1828, 0.9369], ["O", 0.5967, 0.4683, 0.8167], ["O", 0.5746, 0.5383, 0.9608], ["N", 0.2055, 0.49, 0.8439], ["N", 0.2482, 0.5967, 0.7794], ["N", 0.9676, 0.3655, 0.8105], ["Zr", 0.0448, 0.5539, 0.7804], ["N", 0.7596, 0.1459, 0.7494], ["O", 0.3494, 0.4362, 0.9251], ["N", 0.8118, 0.1511, 0.9554], ["O", 0.2326, 0.4705, 0.7171], ["N", 0.4928, 0.6437, 0.7108], ["Zr", 0.2558, 0.4495, 0.8874], ["Zr", 0.4851, 0.8039, 0.6865], ["O", 0.1443, 0.3653, 0.6589], ["O", 0.8501, 0.6666, 0.6596], ["O", 0.4574, 0.4887, 0.8612], ["O", 0.5586, 0.3768, 0.7616], ["Zr", 0.0269, 0.9546, 0.8763], ["Si", 0.6582, 0.0047, 0.9454], ["O", 0.6581, 0.1873, 0.7965], ["O", 0.9905, 0.81, 0.7073], ["N", 0.6567, 0.8506, 0.6578]]}, "definitions": "The barrier for holes is the channel's valence edge less the insulator's, and that for electrons is the insulator's conduction edge less the channel's. By our own rule, the glass's valence edge passes over one filled level for every 20 anions, which in oxides usually puts it 0.2 to 0.7 eV under the highest, and with nitrogen can put it further. Its conduction edge passes over up to as many empty levels that are spread over fewer than ten atoms.", "run_times": ["r²SCAN and HSE06 on the channel's crystal (4 atoms): 11 s on 16 vCPUs (Intel Xeon).", "melt, quench and vibrations of the glass with PET-MAD, 6 runs (110 atoms): 3,071 to 3,466 s each on 4 vCPUs (AMD EPYC).", "r²SCAN relaxation of the glass in the DFT code, 6 runs (110 atoms): 198 to 617 s each on 16 vCPUs (AMD EPYC, Intel Xeon).", "levels of the glass in the DFT code, once with HSE06 and twice with dielectric-dependent PBE0, 6 runs (110 atoms): 205 to 353 s each on 16 vCPUs (AMD EPYC, Intel Xeon).", "melt and quench of the insulator on the channel with PET-MAD, 10 runs (291 atoms): 1,126 to 1,804 s each on 16 vCPUs (AMD EPYC, Intel Xeon).", "r²SCAN relaxation of the stack in the DFT code, 10 runs (381 atoms): 379 to 1,571 s each on 16 vCPUs (Intel Xeon)."]}